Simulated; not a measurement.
{"formula": "Ra4NiRe2O12", "space_group": "R-3m", "property": "relaxed structure and formation energy", "method": {"name": "r²SCAN+U (U = 2.4 eV on Ni)", "program": "dft", "known_error": "On oxides and halides with a U in our tests, it missed measured formation enthalpies by 0.03 eV per atom and volumes by 1% on average."}, "notes": ["DFT took every step of the relaxation. No distortion of lower symmetry was looked for, except any that an order of spins or orbitals brings, so the crystal may be unstable against one.", "The values with spin–orbit coupling rest on a further run, with no atom moved and the spins started along c. All the others leave it out.", "The hull is built from a list of measured and predicted phases of these elements, in the same method. Most of those were relaxed by a learned potential and then loosely by DFT, which in a few left the potential's cell as it was.", "The energies of the metals with a U, and of O₂, F₂ and Cl₂, each have a shift that is fitted to measured formation enthalpies.", "A label such as Ra1 counts that element's sites, in the structure's order.", "The formation energy is relative to bcc Ra, Ni's fitted energy, hcp Re and O₂'s fitted energy.", "Nearly all the compounds of Ra from which the hull is built are copies of like elements' compounds, so a missing competing phase is likelier than usual.", "Radium has no stable isotope, so this crystal is radioactive.", "In our tests on oxides of divalent Mn or Ni, the gap in r²SCAN with a U was mostly too narrow, by up to 1.8 eV.", "r²SCAN+U can choose the wrong magnetic order, or give one to a crystal that really has none."], "caution": "Some of these results are doubtful; see the notes after them.", "values": {"formation_energy_eV_per_atom": -2.475, "energy_above_hull_meV_per_atom": 0, "band_gap_eV": 2.48, "gap_is_direct": true, "least_direct_gap_eV": 2.48, "density_g_per_cm3": 9.2, "volume_Å3_per_atom": 14.51, "magnetic_order": "ferromagnetic", "kind_of_order_is_decided_in_this_method": false, "net_moment_μB_per_formula_unit": 2.0, "formation_energy_with_spin_orbit_eV_per_atom": -2.467, "band_gap_with_spin_orbit_eV": 2.4, "dimensions_of_bonding": 3, "is_polar": false, "nearest_neighbours_Å": {"Re–O": 1.83, "Ni–O": 2.16, "Ra–O": 2.86}, "neighbours": {"Ra1": "12 O (6 at 2.92, 3 at 2.99 and 3 at 3.03 Å) [RaO₁₂ anticuboctahedron]", "Ra2": "12 O (3 at 2.86, 3 at 2.87 and 6 at 2.90 Å) [RaO₁₂ cuboctahedron]", "Ni": "6 O at 2.16 Å [NiO₆ octahedron]", "Re": "6 O (3 at 1.83 and 3 at 1.96 Å) [ReO₆ octahedron]", "O1": "1 Re at 1.83 Å and 4 Ra (1 at 2.86, 2 at 2.92 and 1 at 2.99 Å)", "O2": "1 Re at 1.96 Å, 1 Ni at 2.16 Å (Re–O–Ni 178°) and 4 Ra (1 at 2.87, 2 at 2.90 and 1 at 3.03 Å)"}, "shortest_distances_of_other_pairs_Å": {"Ra–Ni": 3.55, "Ra–Re": 3.57, "Ra–Ra": 3.94}, "lowest_mixture_of_other_formulas": [{"formula": "Ra5Re3O16", "space_group": "P6_3cm", "share_of_atoms": 0.404, "formation_energy_eV_per_atom": -2.516, "structure_is_by_analogy": true}, {"formula": "Ra16Re6O37", "space_group": "C2/m", "share_of_atoms": 0.373, "formation_energy_eV_per_atom": -2.638, "structure_is_by_analogy": true}, {"formula": "Ra3Re2O9", "space_group": "R-3m", "share_of_atoms": 0.118, "formation_energy_eV_per_atom": -2.519, "structure_is_by_analogy": true}, {"formula": "NiO", "space_group": "Fm-3m", "share_of_atoms": 0.105, "formation_energy_eV_per_atom": -1.234, "structure_is_from": "the Materials Project"}], "energy_above_that_mixture_meV_per_atom": -48}, "structure": {"cell": {"a": 5.805, "c": 28.34}, "sites": [["Ra", "6c", 0, 0, 0.1303], ["Ra", "6c", 0, 0, 0.292], ["Ni", "3a", 0, 0, 0], ["Re", "6c", 0, 0, 0.4179], ["O", "18h", 0.1529, 0.8471, 0.4527], ["O", "18h", 0.1565, 0.8435, 0.6231]], "relaxed_in": "r²SCAN+U (U = 2.4 eV on Ni)", "before_relaxation": {"source": "a guess, made by putting other elements into another crystal's structure, with its cell estimated from like compounds, by learned potentials and a fit to DFT's volumes", "space_group": "R-3m", "cell": {"a": 5.81, "c": 28.222}, "sites": [["Ra", "6c", 0, 0, 0.1302], ["Ra", "6c", 0, 0, 0.2922], ["Ni", "3a", 0, 0, 0], ["Re", "6c", 0, 0, 0.4187], ["O", "18h", 0.1572, 0.8428, 0.4542], ["O", "18h", 0.159, 0.841, 0.6235]]}}, "notes_on_the_results": {"notes": ["The lowest orders that were compared lie within 1 meV per magnetic atom of each other, so in this method the crystal would order only below about 10 K, if at all, unless other pairs of spins couple more strongly.", "Through its 12 O, Ra1 shares faces with 7 Ra, 1 Ni and 3 Re, and corners with 9 Ra and 3 Re. Through its 12 O, Ra2 shares faces with 7 Ra, 3 Ni and 4 Re, and corners with 9 Ra. Through its 6 O, Ni shares faces with 8 Ra, and corners with 6 Re. Through its 6 O, Re shares faces with 7 Ra, and corners with 3 Ra and 3 Ni.", "Another structure of this formula, one built by analogy with a form of Ba₄NiRe₂O₁₂, in space group R3m, lies 3 meV per atom below the crystal, which counts as a tie, and its volume is about 4% larger.", "The relaxed crystal is itself among the listed phases, one built by analogy with a form of Ba₄NiRe₂O₁₂.", "The magnetic order is undecided, since the lowest states are too close to rank with confidence.", "Occupations of the d shells' natural orbitals, out of 1 for each spin, with U = 2.4 eV on Ni: Ni, majority 1.00 × 5 and minority 0.99 × 3, 0.12 × 2.", "The band gap is direct, at the zone-boundary point k = (0.5, 0, 0.5). Both edges of the gap belong to the majority spin. The conduction bands are as low at a point near k = (0.46, 0, 1.01), to within 0.01 eV. Here k is in the reciprocal axes of the conventional cell."]}, "run_times": {"relaxation_and_ground_state": ["r²SCAN+U single point, 4 runs: from 16 s (19 atoms, 32 k-points, spin-polarised, light settings) to 65 s (38 atoms, 16 k-points, spin-polarised, light settings) on 4 vCPUs, summing to 2.5 min.", "r²SCAN+U single point, 4 runs (spin-polarised): from 19 s (38 atoms, 16 k-points, light settings) to 97 s (38 atoms, 98 k-points) on 16 vCPUs, summing to 3.5 min.", "r²SCAN+U relaxation (19 atoms, 32 k-points, spin-polarised, 8 steps): 1.7 min on 16 vCPUs (Intel Xeon).", "r²SCAN+U single point with band energies, 3 runs (19 atoms, 196 k-points, spin-polarised): from 18 s (bands at 11 k-points) to 54 s (bands at 18 k-points) on 16 vCPUs, summing to 1.8 min.", "r²SCAN+U single point with band energies (19 atoms, 25 k-points, bands at 13 k-points, spin-polarised): 66 s on 4 vCPUs (Intel Xeon).", "r²SCAN+U+SOC single point with band energies (19 atoms, 25 k-points, bands at 13 k-points): 2.0 min on 16 vCPUs (Intel Xeon).", "Together these used 2.6 vCPU-hours."]}}